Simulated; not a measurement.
{"formula": "Na2GeOsO6", "space_group": "P1", "property": "effective masses", "method": {"name": "r²SCAN without spin–orbit coupling or phonons, as the bare bands' conductivity masses, averaged over each edge's carriers at 300 K", "program": "The DFT code and BoltzTraP2 26.3.1"}, "notes": ["A carrier's mass is the harmonic mean over directions.", "The distance to the next band is the least at one k-point, among the states within 0.1 eV of the edge.", "Spin–orbit coupling on its heavy atoms can change the masses markedly.", "The moments are held in their order, which a real crystal may have lost at 300 K. Another order, even of nearly the same energy, can halve or double a heavy mass.", "Values are capped at 50 mₑ. A heavier mass is only rough, and the interpolation's noise can make it far too light.", "The remaining notes are on the crystal's structure and ground state.", "With spin–orbit coupling a gap in r²SCAN is usually too narrow, so it needn't be nearer the real one than the gap without.", "The magnetic orders were compared without spin–orbit coupling, which is strong on Os, and can change which is lowest.", "r²SCAN can choose the wrong magnetic order, or give one to a crystal that really has none."], "caution": "Some of these results are doubtful; see the notes after them.", "structure": {"cell": {"a": 5.028, "b": 5.187, "c": 5.934, "alpha": 92.47, "beta": 113.29, "gamma": 118.81}, "sites": [["Na", "1a", 0, 0, 0], ["Na", "1a", 0.4233, 0.7039, 0.1548], ["Ge", "1a", 0.3887, 0.1872, 0.5981], ["Os", "1a", 0.0363, 0.5263, 0.5624], ["O", "1a", 0.1646, 0.3709, 0.365], ["O", "1a", 0.2329, 0.3147, 0.7832], ["O", "1a", 0.4577, 0.9167, 0.7786], ["O", "1a", 0.559, 0.1628, 0.3733], ["O", "1a", 0.8559, 0.5267, 0.7893], ["O", "1a", 0.9604, 0.7897, 0.3774]], "relaxed_in": "r²SCAN", "starting_structure": "a calculated one, made by putting other elements into a structure from the Materials Project or the Crystallography Open Database and relaxing it with the learned potential PET-OMat"}, "values": {"electron_mass_mₑ": 4.4, "electron_masses_by_direction_mₑ": {"at 16° from the normal to the ac plane": 1.9, "at 7° from a": 6.8, "at 7° from the normal to the ab plane": "over 50"}, "electron_density_of_states_mass_mₑ": 7.3, "effective_density_of_conduction_states_at_300_K_per_cm3": 5e+20, "distance_to_the_next_conduction_band_of_its_spin_eV": 0.13, "hole_mass_mₑ": 6.2, "hole_masses_by_direction_mₑ": {"at 20° from a": 2.6, "at 9° from b": 10, "normal to the ab plane": "over 50"}, "hole_density_of_states_mass_mₑ": 9.3, "effective_density_of_valence_states_at_300_K_per_cm3": 7.1e+20, "distance_to_the_next_valence_band_of_its_spin_eV": 0.23}, "ground_state": {"method": "r²SCAN", "program": "dft", "energy_above_hull_meV_per_atom": 32, "magnetic_order": "antiferromagnetic"}, "notes_on_the_results": {"notes": ["Electrons: 1.93 mₑ at 16° from the normal to the ac plane, 6.82 at 7° from a and 58 at 7° from the normal to the ab plane, with a harmonic mean of 4.39. Their density-of-states mass, with all bands and valleys, is 7.32 mₑ. At the edge's own wavevector, the next band of its spin lies 0.31 eV higher. Among the states within 0.1 eV of the edge, that vertical distance falls to about 0.13 eV.", "Holes: 2.61 mₑ at 20° from a, 10.0 at 9° from b and 250 normal to the ab plane, with a harmonic mean of 6.17. Their density-of-states mass, with all bands and valleys, is 9.29 mₑ. At the edge's own wavevector, the next band of its spin lies 0.65 eV lower. Among the states within 0.1 eV of the edge, that vertical distance falls to about 0.23 eV.", "The gap of these bands, 0.59 eV, is well under HSE06's, 1.78, but HSE06 can overstate the gaps of such compounds, so either may be the nearer.", "The real crystal may be a metal, without these band edges.", "The magnetic cell is twice as large as the crystal's primitive cell. That folds the bands, so the next band can be the same one, brought from another wavevector.", "The remaining notes are on the crystal's structure and ground state.", "The crystal's relaxation began in space group R3 with 10 atoms in the primitive cell, and didn't keep that symmetry.", "Against the structure on which the magnetic orders were first compared, the lowest one's relaxation strains the crystal by up to 3.0% and shifts atoms by up to 0.09 Å.", "Without a U, the gap in r²SCAN of a compound with moments on an open d shell can be several times too narrow."], "on_the_method": {"known_error": "We have no test on magnets or on bands as narrow as its electrons' and holes', whose masses depend strongly on the functional, and whose real carriers often hop as small polarons."}}, "run_times": {"this_property": ["r²SCAN single point with band energies, 5 runs (20 atoms, 160 k-points, spin-polarised): from 74 s (bands at 114 k-points) to 1.8 min (bands at 320 k-points) on 16 vCPUs (Intel Xeon), summing to 7.6 min.", "BoltzTraP2, band interpolation and Boltzmann transport (20 atoms, 8 bands, 630 irreducible k-points): 8 s on 4 vCPUs (Intel Xeon).", "Together these used 2.0 vCPU-hours."]}}